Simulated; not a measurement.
{"formula": "YBiTe3", "space_group": "R3m", "property": "dielectric response", "method": {"name": "r²SCAN perturbation theory for the field, and r²SCAN+rVV10 finite displacements for the vibrations, at 0 K", "program": "dft", "known_error": "In our tests of r²SCAN on salts of Pb or Bi, without spin–orbit coupling, the static permittivity was typically 17% from the measured one and up to 68% (12 crystals), and the electronic permittivity was typically 26% too low where it was over 10 (6 crystals)."}, "notes": ["r²SCAN can greatly overstate the polar distortion of a salt of Pb or Bi, and the frequencies and the static permittivity may then be well off.", "The indices and the reflectance, at normal incidence, hold well below the gap and above the vibrations, and the polarisability is by Clausius and Mossotti's relation. A single permittivity is a mean over directions, and the single index and the reflectance follow from the mean electronic permittivity. The principal indices are listed lowest first, and the birefringence is their spread.", "Tensors have x along a and y in the plane of a and b, and a Born tensor is that of the atom at its site's listed position, with a row for each direction of the field. An element's sites are numbered in the structure's order.", "The listed frequencies are harmonic, at Γ and transverse, with each degenerate set given once. Stability away from Γ wasn't calculated.", "The static permittivity is for a cell that keeps its shape, so it leaves out any part from a piezoelectric strain.", "The remaining notes are on the crystal's structure and ground state.", "The ground state's two gaps alone don't show whether spin–orbit coupling has inverted the bands.", "Without spin–orbit coupling, the gap in r²SCAN+rVV10 of a compound of Pb, Bi or Po can be far wider than the real one, as it is in PbTe and Bi₂Te₃.", "With spin–orbit coupling a gap in r²SCAN+rVV10 is usually too narrow, unless the bands are inverted, so it needn't be nearer the real one than the gap without."], "caution": "Some of these results are doubtful; see the notes after them.", "structure": {"cell": {"a": 4.367, "c": 31.336}, "sites": [["Y", "3a", 0, 0, 0], ["Bi", "3a", 0, 0, 0.2024], ["Te", "3a", 0, 0, 0.385], ["Te", "3a", 0, 0, 0.6053], ["Te", "3a", 0, 0, 0.8155]], "relaxed_in": "r²SCAN+rVV10", "starting_structure": "a calculated one from the Materials Project"}, "values": {"static_permittivity": 30.7, "electronic_permittivity": 13.2, "ionic_permittivity": 17.5, "refractive_index": 3.63, "principal_refractive_indices": [3.281, 3.799, 3.799], "birefringence": 0.519, "reflectance_below_the_gap": 0.323, "electronic_polarisability_Å3_per_formula_unit": 33.1, "static_permittivity_tensor": [[38.2, 0, 0], [0, 38.2, 0], [0, 0, 15.7]], "electronic_permittivity_tensor": [[14.4, 0, 0], [0, 14.4, 0], [0, 0, 10.8]], "born_charges_e": [{"site": "Y", "mean": 3.74, "tensor": [[4.27, 0, 0], [0, 4.27, 0], [0, 0, 2.69]]}, {"site": "Bi", "mean": 4.44, "tensor": [[5.69, 0, 0], [0, 5.69, 0], [0, 0, 1.96]]}, {"site": "Te1", "mean": -2.85, "tensor": [[-3.02, 0, 0], [0, -3.02, 0], [0, 0, -2.51]]}, {"site": "Te2", "mean": -3.65, "tensor": [[-4.01, 0, 0], [0, -4.01, 0], [0, 0, -2.93]]}, {"site": "Te3", "mean": -1.69, "tensor": [[-2.93, 0, 0], [0, -2.93, 0], [0, 0, 0.79]]}], "infrared_active_frequencies_cm-1": [39, 65, 86, 110, 118, 144, 152, 183], "permittivity_that_each_adds": [6.75, 1.06, 4.72, 1.87, 0.14, 2.49, 0.04, 0.41], "other_optical_frequencies_cm-1": [], "highest_polar_longitudinal_frequency_cm-1": 194}, "ground_state": {"method": "r²SCAN+rVV10", "program": "dft", "energy_above_hull_meV_per_atom": 26, "magnetic_order": "none"}, "notes_on_the_results": {"notes": ["The least direct gap is only 1.26 eV in r²SCAN+rVV10, whose gaps are usually too narrow, and spin–orbit coupling is left out, so the electronic permittivity and the figures that follow from it may be far off.", "Of the 17.5 that the ions add to the mean permittivity, 6.75 comes from the vibration at 39 cm⁻¹ (kinetic energy 44% Te, 41% Bi and 15% Y), 4.72 from that at 86 cm⁻¹ (87% Te) and 2.49 from that at 144 cm⁻¹ (66% Y and 34% Te). The polar vibrations' mean frequency, weighted by what each adds and taken over inverse squares, is 56 cm⁻¹.", "The lowest optical vibration's kinetic energy is 44% Te, 41% Bi and 15% Y, and the highest one's 76% Y and 23% Te.", "Spin–orbit coupling more than halves the gap in r²SCAN+rVV10, so these values, which leave it out, may be far off."]}, "run_times": {"this_property": ["r²SCAN+rVV10 finite-difference Γ-point phonons with their ground state (5 atoms, 144 k-points): 69 s on 4 vCPUs (Intel Xeon Platinum 8488C).", "r²SCAN DFPT permittivity and Born charges with their ground state (5 atoms, 144 k-points, further k-points of its own for the field's response): 56 s on 4 vCPUs (AMD EPYC).", "Together these used 8.3 vCPU-minutes."]}}